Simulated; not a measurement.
{"formula": "GdBiOSe2", "space_group": "P4/nmm", "property": "effective masses", "method": {"name": "r²SCAN+rVV10 without spin–orbit coupling or phonons, as the bare bands' conductivity masses, averaged over each edge's carriers at 300 K", "program": "The DFT code and BoltzTraP2 26.3.1", "known_error": "We have no test on magnets, whose masses depend strongly on the functional."}, "notes": ["A carrier's mass is the harmonic mean over directions.", "The distance to the next band is the least at one k-point, among the states within 0.1 eV of the edge.", "The moments are held in their order, which a real crystal may have lost at 300 K. Another order, even of nearly the same energy, can halve or double a heavy mass.", "Values are capped at 50 mₑ. A heavier mass is only rough, and the interpolation's noise can make it far too light.", "Coordinates of k are in the reciprocal axes of the conventional cell.", "The remaining notes are on the crystal's structure and ground state.", "The ground state's two gaps alone don't show whether spin–orbit coupling has inverted the bands.", "Without spin–orbit coupling, the gap in r²SCAN+rVV10 of a compound of Pb, Bi or Po can be far wider than the real one, as it is in PbTe and Bi₂Te₃.", "With spin–orbit coupling a gap in r²SCAN+rVV10 is usually too narrow, unless the bands are inverted, so it needn't be nearer the real one than the gap without.", "r²SCAN+rVV10 can choose the wrong magnetic order, or give one to a crystal that really has none."], "caution": "Some of these results are doubtful; see the notes after them.", "values": {"electron_mass_mₑ": 0.2, "electron_masses_by_direction_mₑ": {"in the ab plane": 0.13, "along c": 3.6}, "electron_density_of_states_mass_mₑ": 0.82, "effective_density_of_conduction_states_at_300_K_per_cm3": 1.9e+19, "conduction_bottom_at": "near k = (0.45, 0, 0)", "distance_to_the_next_conduction_band_of_its_spin_eV": 0.1, "hole_mass_mₑ": 0.19, "hole_masses_by_direction_mₑ": {"in the ab plane": 0.12, "along c": "over 50"}, "hole_density_of_states_mass_mₑ": 1.2, "effective_density_of_valence_states_at_300_K_per_cm3": 3.2e+19, "valence_top_at": "near k = (0.47, 0, 0.5)", "distance_to_the_next_valence_band_of_its_spin_eV": 0.0}, "structure": {"origin_choice": 2, "cell": {"a": 4.017, "c": 14.632}, "sites": [["Gd", "2c", 0.25, 0.25, 0.0762], ["Bi", "2c", 0.25, 0.25, 0.6388], ["O", "2a", 0.75, 0.25, 0], ["Se", "2c", 0.25, 0.25, 0.4003], ["Se", "2c", 0.25, 0.25, 0.8192]], "relaxed_in": "r²SCAN+rVV10", "starting_structure": "a calculated one from the Open Quantum Materials Database"}, "ground_state": {"method": "r²SCAN+rVV10", "program": "dft", "energy_above_hull_meV_per_atom": 40, "magnetic_order": "antiferromagnetic"}, "notes_on_the_results": {"notes": ["Spin–orbit coupling, which is left out, takes much of r²SCAN+rVV10's gap, so the real masses may be far from these, and even several times lighter.", "Holes, whose edge lies at a point near k = (0.47, 0, 0.5): 0.12 mₑ in the ab plane and 100 along c, with a harmonic mean of 0.19. Their density-of-states mass, with all bands and valleys, is 1.18 mₑ. At the edge's own wavevector, the next band of its spin lies 0.16 eV lower. Among the states within 0.1 eV of the edge, that vertical distance falls to zero."]}, "run_times": {"this_property": ["r²SCAN+rVV10 single point with band energies, 6 runs (10 atoms, 243 k-points, spin-polarised): from 16 s (bands at 33 k-points) to 62 s (bands at 119 k-points) on 16 vCPUs (Intel Xeon), summing to 4.4 min.", "BoltzTraP2, band interpolation and Boltzmann transport (10 atoms, 12 bands, 625 irreducible k-points): 13 s on 4 vCPUs (Intel Xeon).", "Together these used 72 vCPU-minutes."]}}